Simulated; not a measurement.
{"formula": "CaAg3", "space_group": "R-3m", "property": "electric field gradients and quadrupole couplings", "method": {"name": "r²SCAN", "program": "dft", "known_error": "In our tests on 74 crystals, 83 quadrupole couplings of various elements lay typically 10% from the measured ones, and within 25% four times in five, though small ones can be far off."}, "notes": ["The gradients are for atoms at rest. Vzz is the tensor's principal value of largest size. A coupling is the size of eQVzz/h, for the isotope's tabulated quadrupole moment Q (Stone, IAEA, INDC(NDS)-0833, 2021). A site's number counts its element's sites in the structure's order."], "caution": "Some of these results are doubtful; see the notes after them.", "structure": {"cell": {"a": 5.651, "c": 27.709}, "sites": [["Ca", "3a", 0, 0, 0], ["Ca", "6c", 0, 0, 0.1409], ["Ag", "3b", 0, 0, 0.5], ["Ag", "6c", 0, 0, 0.3332], ["Ag", "18h", 0.1654, 0.8346, 0.2496]], "relaxed_in": "r²SCAN", "starting_structure": "a calculated one from the Alexandria database"}, "values": {"sites": {"Ca1": {"Vzz_1e21_V_per_m2": 1.98, "asymmetry": 0.0, "Vzz_axis": "along c", "isotope": "43Ca", "quadrupole_coupling_size_MHz": 1.95, "highest_NQR_line_MHz": 0.418}, "Ca2": {"Vzz_1e21_V_per_m2": 0.0}, "Ag1": {"Vzz_1e21_V_per_m2": -9.42, "asymmetry": 0.0}, "Ag2": {"Vzz_1e21_V_per_m2": -6.75, "asymmetry": 0.0}, "Ag3": {"Vzz_1e21_V_per_m2": -7.69, "asymmetry": 0.77}}}, "ground_state": {"method": "r²SCAN", "program": "dft", "energy_above_hull_meV_per_atom": 15, "magnetic_order": "none"}, "notes_on_the_results": {"notes": ["At Ca2, Vzz is under 0.005 in size, and is counted as zero.", "At Ag1, Ag2 and Ag3, a coarser mesh of k-points may change the gradient by up to a quarter, or by 0.04 × 10²¹ V/m² where it is small.", "The remaining notes are on the crystal's structure and ground state.", "Learned potentials relaxed some other structures of this formula and put them higher, and DFT didn't calculate them, so one may still be lower."]}, "run_times": {"this_property": ["r²SCAN single point with electric field gradients (12 atoms, 864 k-points): 16 s on 16 vCPUs (Intel Xeon).", "r²SCAN single point with electric field gradients (12 atoms, 392 k-points): 23 s on 4 vCPUs (Intel Xeon).", "Together these used 5.8 vCPU-minutes."]}}